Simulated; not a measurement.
{"formula": "Rb4CdBr6", "space_group": "R-3c", "property": "large polarons", "method": {"name": "r²SCAN+rVV10, by Fröhlich's model and Feynman's solution of it, from the band masses, the Born charges and the vibrations at Γ, with the response to a field in r²SCAN", "program": "dft", "known_error": "In our tests on six simple semiconductors and halides, the electrons' coupling lay within 20% of the value that follows from measurements in five (listed by Devreese, arXiv:cond-mat/0004497) and was half of it in CuCl (whose measured phonon we took from memory), and holes, edges of d or f bands and compounds of Pb, Bi or Po weren't tested."}, "notes": ["Spin–orbit coupling is left out. Where an edge is made of the levels of Br, other than s levels, it can change that carrier's mass severalfold, and the other values change with the mass.", "Masses are in electron masses, at the polar phonons' energy from each band edge, and α is the Fröhlich coupling. The model leaves out short-range forces, which can trap a carrier whatever its α.", "Here k is in the reciprocal vectors of the cell that is given.", "The remaining notes are on the crystal's structure and ground state.", "The gap of a halide in r²SCAN+rVV10 is typically 25 to 35% too narrow, by our tests."], "values": {"electron_frohlich_coupling": 3.39, "electron_polaron_binding_meV": 60, "electron_polaron_mass_m_e": 0.93, "hole_frohlich_coupling": null, "hole_polaron_binding_meV": null, "hole_polaron_mass_m_e": null, "mean_longitudinal_polar_phonon_meV": 17}, "structure": {"cell": {"a": 12.919, "c": 16.189}, "sites": [["Rb", "6a", 0, 0, 0.25], ["Rb", "18e", 0.3773, 0, 0.25], ["Cd", "6b", 0, 0, 0], ["Br", "36f", 0.0304, 0.1908, 0.4]], "relaxed_in": "r²SCAN+rVV10", "starting_structure": "a measured one from the Crystallography Open Database"}, "ground_state": {"method": "r²SCAN+rVV10", "program": "dft", "energy_above_hull_meV_per_atom": 0, "magnetic_order": "none"}, "notes_on_the_results": {"notes": ["ε∞ is 2.83 and ε₀ is 5.77, and 1/ε∞ − 1/ε₀, as a mean over directions, is 0.179. The longitudinal polar modes that screen most lie between 12 and 19 meV.", "Electrons, at Γ: the conductivity mass is 0.44, and α uses ⟨√m⟩² = 0.44. Summed over the polar modes, α is 3.39, and with a mean phonon of 17 meV the length √(ħ/2mω) is 22.7 Å. The polaron is bound by 60.2 meV, and its mass is 0.93.", "Holes, at the zone-boundary point k = (0, 0.5, 1): the conductivity mass is 3.0, and α uses ⟨√m⟩² = 3.4. Summed over the polar modes, α is 9.40, and with a mean phonon of 17 meV the length √(ħ/2mω) is 8.1 Å. The polaron is bound by 208 meV, and its mass is 680. With the band's anisotropy, the coupling adds to the polaron's mass, to first order, as α = 14.32 would in a round band. By direction and band, the masses run from about 1.0 to 34 or more, so one mass stands for them only roughly. The polaron's binding and mass are unsure, since so strongly coupled a carrier may well trap itself and hop, which a large polaron's model doesn't describe. The conductivity mass and the polaron's mass are unsure, since they depend on how the band is interpolated and averaged between the calculated directions. None of these numbers for the holes counts as a value, since in some directions their band turns back short of the energy at which its mass is fitted, so that the fitted masses jump from one direction to the next.", "Each band within 0.12 eV of an edge is calculated out to 0.4 Å⁻¹ from it, and interpolated smoothly between the calculated directions. The conductivity mass is from the carriers' mean squared speed in those bands, by Boltzmann's weights. Their kT is set to two fifths of the phonons' energy, so that a parabolic band's current would be carried at that energy.", "For the coupling and the range of masses, a band is taken as a parabola in each direction, which understates α and the polaron's mass where it flattens further out. Where it doesn't reach the phonons' energy, the parabola is fitted where it comes nearest to that, and is rough. In the coupling, a split-off band counts by its Boltzmann factor at 300 K, or is left out if it's over 0.04 eV away and flat in some direction. A polaron's mass is the conductivity mass times the factor that Feynman's whole solution gives for the ellipsoid that best fits its band."]}, "run_times": {"this_property": ["r²SCAN+rVV10 finite-difference Γ-point phonons with their ground state (22 atoms, 3×3×3 k-mesh): 77 s on 16 vCPUs (AMD EPYC).", "r²SCAN DFPT permittivity and Born charges with their ground state (22 atoms, 3×3×3 k-mesh, further k-points of its own for the field's response): 22 s on 16 vCPUs (AMD EPYC).", "r²SCAN+rVV10 single point with band energies, 2 runs (22 atoms, 3×3×3 k-mesh): 19 s (bands at 56 k-points) and 33 s (bands at 105 k-points) on 16 vCPUs (AMD EPYC).", "Together these used 40 vCPU-minutes."]}}